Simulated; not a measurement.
{"formula": "K2HfF6", "space_group": "Fm-3m", "property": "relaxed structure and formation energy", "method": {"name": "r²SCAN", "program": "dft", "known_error": "On oxides and halides in our tests, it missed measured formation enthalpies by 0.07 eV per atom and volumes by 1% on average. Its competing phases and elements may have used any of our builds. Put on one zero, their energies agreed within 0.13 meV per atom in nine of ten, but about one magnetic run in fifty ended in another state."}, "notes": ["A learned potential took the relaxation's first steps, and DFT finished it. No distortion of lower symmetry was looked for, except any that an order of spins or orbitals brings, so the crystal may be unstable against one.", "The values with spin–orbit coupling rest on a further run, with no atom moved. All the others leave it out.", "The hull is built from a list of measured and predicted phases of these elements, in the same method. Most of those were relaxed by a learned potential and then loosely by DFT, which in a few left the potential's cell as it was.", "In our tests the cohesive energies of 22 transition metals missed by 0.4 eV per atom on average, and a compound carries its elements' errors in proportion.", "The formation energy is relative to bcc K, hcp Hf and F₂ molecules.", "A real form can lie above another if it is made at high pressure or temperature. DFT can also misrank two forms, as r²SCAN puts rutile above anatase, and hcp Co above bcc.", "The gap of a halide in r²SCAN is typically 25 to 35% too narrow, by our tests."], "caution": "Some of these results are doubtful; see the notes after them.", "structure": {"cell": {"a": 8.506}, "sites": [["K", "8c", 0.25, 0.25, 0.25], ["Hf", "4a", 0, 0, 0], ["F", "24e", 0.2342, 0, 0]], "relaxed_in": "r²SCAN", "before_relaxation": {"source": "a calculated one from the Materials Project", "space_group": "Fm-3m", "cell": {"a": 8.76}, "sites": [["K", "8c", 0.25, 0.25, 0.25], ["Hf", "4a", 0, 0, 0], ["F", "24e", 0.2287, 0, 0]]}}, "values": {"formation_energy_eV_per_atom": -3.621, "energy_above_hull_meV_per_atom": 92, "cohesive_energy_eV_per_atom": 5.1, "band_gap_eV": 8.07, "gap_is_direct": true, "least_direct_gap_eV": 8.07, "density_g_per_cm3": 4.0, "volume_Å3_per_atom": 17.1, "magnetic_order": "none", "formation_energy_with_spin_orbit_eV_per_atom": -3.619, "band_gap_with_spin_orbit_eV": 8.06, "least_direct_gap_with_spin_orbit_eV": 8.06, "dimensions_of_bonding": 3, "is_polar": false, "nearest_neighbours_Å": {"Hf–F": 1.99, "K–F": 3.01}, "neighbours": {"K": "12 F at 3.01 Å [KF₁₂ cuboctahedron]", "Hf": "6 F at 1.99 Å [HfF₆ octahedron]", "F": "1 Hf at 1.99 Å and 4 K at 3.01 Å"}, "shortest_distances_of_other_pairs_Å": {"K–Hf": 3.68}, "lowest_mixture_of_other_formulas": [{"formula": "K5Hf2F13", "space_group": "C2/m", "share_of_atoms": 0.741, "formation_energy_eV_per_atom": -3.644, "structure_is_by_analogy": true}, {"formula": "KHfF5", "space_group": "P-1", "share_of_atoms": 0.259, "formation_energy_eV_per_atom": -3.863, "structure_is_by_analogy": true}], "energy_above_that_mixture_meV_per_atom": 80}, "measured": ["Measured on K2HfF6 (C2/c): density 4.76 g/cm³."], "notes_on_the_results": {"notes": ["The crystal lies 92 meV per atom above another structure of this formula, one from the Materials Project in space group C2/c. That structure has a formation energy of −3.712 eV per atom and 14.2 Å³ per atom, and is listed with 18 atoms in its primitive cell. On its own mesh of k-points, that structure's gap is 7.1 eV in r²SCAN. The Materials Project or the COD lists a sample in that space group.", "The relaxed crystal is itself among the listed phases, one from the Materials Project, and the Materials Project or the COD lists a sample in its space group.", "No moments survive from a start with parallel spins.", "The band gap is direct, at Γ."]}, "run_times": {"relaxation_and_ground_state": ["r²SCAN single point, 3 runs (9 atoms): from 4 s (4×4×4 k-mesh) to 7 s (6×6×6 k-mesh) on 4 vCPUs (Intel Xeon), summing to 18 s.", "r²SCAN relaxation (9 atoms, 4×4×4 k-mesh, 5 steps): 5 s on 4 vCPUs (Intel Xeon 6975P-C).", "r²SCAN single point with band energies, 2 runs (9 atoms, 4×4×4 k-mesh): 4 s (bands at 2 k-points) and 15 s (bands at 32 k-points) on 4 vCPUs (Intel Xeon).", "r²SCAN+SOC single point with band energies (9 atoms, 4×4×4 k-mesh, bands at 7 k-points): 24 s on 4 vCPUs (AMD EPYC 7R43).", "Together these used 4.4 vCPU-minutes."]}}